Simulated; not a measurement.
{"material": "amorphous SiO₂/largely crystalline HfO₂ with an oxide layer of Gd, at 3.6×10¹⁴ cations/cm²", "family": "thinner and thicker dipole layers between amorphous silica and largely crystalline hafnia", "design": {"dopant": "Gd", "codopant": null, "share": 50, "cations": 4}, "added_cations_1e14_per_cm2": {"Gd": 3.63}, "method": "Learned potentials made this structure. NEP89 quenched the two films, and PET-MAD relaxed them, and then, with every mass set to 25 u, melted the middle of the stack at 5000 K, held it at 3200 K for 4.5 ps, cooled it to 1400 K in 9 ps and then to 100 K, and relaxed it. r²SCAN in VASP at 420 eV (PAW, Γ point, dipole correction) then relaxed it for up to 12 steps, towards 0.12 eV/Å. Atoms tagged 0 stayed where the potentials put them, and those tagged 2 moved as one body. A threshold shift is the vacuum step of a blank, which is the same stack with a layer of HfO₂, less this stack's. The learned potential is poor for open 4f shells, so it melted Y in place of Gd, and only the DFT relaxation tells the two apart. There Gd is trivalent, with its 4f electrons held in the core, so their levels are left out of the gap. Our DFT code has no PAW file of Eu, Gd or Yb with 4f in the core, so VASP calculated these cells. The undoped ones are our DFT code's. The blank's layer has as many cations as this one. What HSE06 adds to the blank is taken from a blank with eight. No cell was tested for whether bonds still join the silica to the hafnia.", "check_against_measurements": "At this dose the method failed its check. With La, Al and Y, mean shifts from the blank were 0.165 V off, where predicting no shift gives 0.166, though the three came out in the measured order. From the stack with no layer, which wasn't the check's zero, they were 0.05 V off. The measured values were interpolated or scaled from other doses, and the other elements and quantities are unchecked at this one. Measured with Gd alone, in other stacks: about −0.35 V from a cap of unknown dose, though +0.11 V without the gate's silicon overlayer (Caraveo-Frescas et al., Applied Physics Letters, 2012).", "limits": "There is no silicon channel, gate metal or fixed charge, and the layer was put at the interface by hand. The potentials have no explicit long-range electrostatics. PET-MAD's energies favour large dipoles more than r²SCAN's do, so it probably exaggerates differences between layers. The slab's free faces can set its gap. The melt's height is fixed by an assumed volume for each oxide, which the added thickness mostly repeats.", "note": "This is one small glass. Its step scatters from glass to glass by 0.6 to 1.2 V, depending on the layer, so only the mean of many is a prediction. A state's shares are of its weight inside VASP's PAW spheres, and another division would give other shares.", "zero_of_the_shifts": "The blank only adds HfO₂ to HfO₂, which should shift nothing, yet its vacuum step lies 0.21 ± 0.05 V from that of the stack with no layer, for an unknown cause. So the zero of these shifts is unsure by about that much, and those from the blank were mostly more negative than the measured ones.", "threshold_shift_of_all_cells_V": {"mean": -0.266, "standard_error": 0.08, "cells": 127, "mean_from_the_stack_with_no_layer": -0.051}, "r2SCAN": {"vacuum_step_hafnia_less_silica_eV": -0.882, "slab_gap_eV": 4.396, "highest_filled_state_shares": {"Si": 0.0, "O": 0.95, "Hf": 0.05, "Gd": 0.01}, "lowest_empty_state_shares": {"Si": 0.01, "O": 0.17, "Hf": 0.7, "Gd": 0.12}, "threshold_shift_V": -0.562, "largest_force_left_eV_per_angstrom": 0.237, "dopants": {"Gd": {"effective_coordination_number": 5.35, "oxygen_bond_angstrom": 2.314, "share_of_its_oxygens_on_Si": 0.62, "share_of_its_oxygens_on_Hf": 0.62}}, "Si_O_Si_bridges": 38, "oxygens_on_one_Si": 19, "O_O_bonds": 0}, "structure_from_the_learned_potentials": {"cell_angstrom": [10.5, 10.5, 28.0], "elements": "Si O O O O O O Si O Si O O Si O Si Si O O O O O O O Si O Si Si Si O Si O O Si O Si O O O Si Si O O O O O O Si Si O O O O O O Si Si O O O O O Si Si O O O O Si O Si O Si Hf O O Hf O O Hf Hf Hf O O Hf O O Hf O O O O O O Hf Hf O O Hf O O O O O O O O Hf O O Hf O O Hf Hf O O Hf O O O O O O Hf O Hf O O O Hf O O O Hf Hf Hf Hf O O O O O Hf Hf Gd O O O Gd O O O Gd Gd", "tags": "1110101010101110100110010101011000111110100101100001110011010011010000012111122211122211212122121112111211122212212212112221211112122121212122221111111111", "positions_angstrom": [[9.519, 2.599, 13.054], [3.146, 9.839, 11.504], [2.327, 5.872, 16.888], [4.388, 4.452, 6.197], [3.172, 3.107, 14.666], [7.135, 4.186, 6.13], [1.438, 1.217, 11.474], [8.097, 5.47, 6.506], [7.952, 2.4, 13.225], [2.338, 1.19, 5.942], [6.6, 1.241, 9.937], [5.652, 2.505, 7.575], [5.584, 7.869, 9.784], [7.092, 7.179, 10.138], [9.724, 8.028, 14.813], [0.326, 8.301, 8.567], [8.199, 9.556, 10.95], [5.387, 7.601, 8.175], [7.51, 8.94, 7.108], [6.454, 0.366, 12.405], [7.804, 4.288, 15.229], [2.685, 3.723, 7.91], [7.8, 0.941, 7.699], [0.775, 2.729, 10.989], [9.202, 10.196, 5.553], [6.911, 1.299, 13.693], [0.176, 9.542, 5.884], [4.039, 1.902, 14.063], [9.549, 5.746, 5.805], [3.055, 0.971, 11.262], [10.193, 9.322, 13.929], [5.148, 8.707, 5.913], [6.307, 1.23, 8.346], [0.181, 9.492, 7.499], [3.686, 8.266, 12.03], [9.62, 7.442, 11.592], [9.27, 8.062, 9.074], [4.334, 7.438, 10.725], [7.385, 5.05, 9.254], [5.132, 10.328, 6.169], [0.055, 6.692, 14.453], [1.743, 5.409, 5.969], [5.978, 4.854, 8.411], [3.796, 0.538, 14.939], [0.517, 6.892, 7.776], [3.312, 1.677, 9.792], [6.489, 4.347, 16.11], [0.481, 6.482, 6.202], [0.49, 7.967, 5.417], [2.345, 2.781, 5.484], [3.814, 0.568, 5.624], [5.748, 9.413, 10.231], [1.176, 8.726, 9.829], [1.392, 4.074, 11.569], [2.765, 4.144, 6.339], [6.256, 7.944, 6.844], [7.766, 4.523, 10.626], [8.129, 7.653, 15.002], [8.501, 5.274, 8.081], [3.818, 1.708, 12.453], [6.557, 0.323, 5.507], [7.849, 10.387, 6.437], [6.803, 10.432, 10.899], [2.18, 7.642, 12.346], [1.267, 0.123, 5.312], [0.873, 2.643, 9.387], [5.297, 0.058, 7.795], [2.272, 2.344, 8.655], [1.971, 1.234, 7.525], [5.749, 4.013, 7.021], [7.004, 6.656, 6.226], [8.555, 7.989, 10.487], [9.941, 2.196, 22.253], [4.665, 0.438, 18.269], [9.92, 0.554, 18.191], [0.634, 5.477, 18.454], [1.243, 0.955, 16.357], [3.543, 3.945, 22.679], [2.1, 7.444, 21.158], [4.691, 5.693, 22.246], [3.2, 4.044, 16.43], [9.874, 7.609, 18.66], [7.099, 8.957, 16.992], [9.939, 5.696, 22.261], [5.941, 5.694, 20.661], [5.983, 0.443, 22.627], [1.05, 2.246, 18.228], [9.261, 2.243, 16.18], [8.791, 7.447, 22.688], [7.202, 7.41, 19.032], [8.794, 0.452, 22.687], [1.904, 0.443, 19.001], [8.792, 3.944, 22.683], [4.689, 9.191, 22.251], [0.447, 9.335, 18.518], [0.69, 9.189, 20.676], [6.952, 5.715, 17.053], [9.768, 4.171, 15.666], [10.325, 1.426, 13.821], [0.734, 3.947, 22.626], [4.697, 7.411, 18.684], [9.963, 3.597, 18.558], [6.931, 3.855, 19.136], [3.218, 9.192, 20.864], [9.874, 8.828, 16.345], [4.484, 8.955, 16.622], [3.129, 7.553, 17.48], [8.47, 2.197, 20.864], [0.734, 0.446, 22.626], [7.356, 7.446, 21.154], [10.052, 4.046, 13.652], [3.542, 7.444, 22.678], [9.941, 9.195, 22.263], [5.83, 5.707, 18.7], [8.469, 9.198, 20.877], [3.215, 5.694, 20.862], [10.006, 0.464, 15.514], [0.697, 2.195, 20.67], [3.283, 2.27, 17.462], [7.067, 0.517, 19.039], [0.689, 5.699, 20.674], [3.221, 2.193, 20.869], [5.983, 3.951, 22.626], [5.2, 2.433, 18.607], [3.543, 0.442, 22.682], [5.888, 9.298, 18.486], [1.935, 9.094, 17.113], [4.734, 8.391, 13.236], [1.102, 3.713, 16.572], [7.357, 0.447, 21.159], [1.882, 7.344, 19.038], [8.468, 5.697, 20.873], [5.982, 7.44, 22.622], [8.402, 7.376, 17.295], [7.354, 3.947, 21.154], [3.17, 0.234, 16.802], [4.689, 2.194, 22.258], [4.997, 4.797, 15.705], [5.943, 2.2, 20.675], [4.442, 4.317, 18.303], [0.733, 7.446, 22.636], [5.944, 9.19, 20.669], [2.105, 3.944, 21.153], [2.106, 0.443, 21.155], [0.76, 9.329, 11.835], [1.912, 3.98, 19.057], [7.478, 0.226, 14.772], [9.723, 5.75, 16.946], [6.164, 8.917, 14.909], [9.76, 2.509, 11.465], [6.346, 2.872, 16.959], [5.639, 2.154, 14.196], [8.339, 2.179, 18.221], [0.531, 5.869, 12.484]]}, "structure_after_r2SCAN": {"cell_angstrom": [10.5, 10.5, 28.0], "elements": "Si O O O O O O Si O Si O O Si O Si Si O O O O O O O Si O Si Si Si O Si O O Si O Si O O O Si Si O O O O O O Si Si O O O O O O Si Si O O O O O Si Si O O O O Si O Si O Si Hf O O Hf O O Hf Hf Hf O O Hf O O Hf O O O O O O Hf Hf O O Hf O O O O O O O O Hf O O Hf O O Hf Hf O O Hf O O O O O O Hf O Hf O O O Hf O O O Hf Hf Hf Hf O O O O O Hf Hf Gd O O O Gd O O O Gd Gd", "tags": "1110101010101110100110010101011000111110100101100001110011010011010000012111122211122211212122121112111211122212212212112221211112122121212122221111111111", "positions_angstrom": [[9.197, 2.524, 12.827], [2.993, 9.78, 11.452], [1.813, 5.777, 16.668], [4.388, 4.452, 6.197], [2.851, 2.994, 14.567], [7.135, 4.186, 6.13], [1.28, 1.159, 11.387], [8.097, 5.47, 6.506], [7.606, 2.364, 12.916], [2.338, 1.19, 5.942], [6.525, 1.216, 9.95], [5.652, 2.505, 7.575], [5.464, 7.84, 9.775], [6.994, 7.175, 10.108], [9.292, 7.929, 14.704], [0.326, 8.301, 8.567], [8.07, 9.56, 10.887], [5.387, 7.601, 8.175], [7.51, 8.94, 7.108], [6.217, 0.207, 12.421], [7.317, 4.173, 15.04], [2.685, 3.723, 7.91], [7.8, 0.941, 7.699], [0.612, 2.667, 10.915], [9.202, 10.196, 5.553], [6.665, 1.288, 13.607], [0.176, 9.542, 5.884], [3.765, 1.819, 13.998], [9.549, 5.746, 5.805], [2.9, 0.895, 11.204], [9.811, 9.22, 13.848], [5.148, 8.707, 5.913], [6.307, 1.23, 8.346], [0.181, 9.492, 7.499], [3.431, 8.179, 11.912], [9.46, 7.47, 11.545], [9.235, 8.074, 9.038], [4.152, 7.388, 10.616], [7.385, 5.068, 9.254], [5.132, 10.328, 6.169], [-0.369, 6.591, 14.355], [1.743, 5.409, 5.969], [5.978, 4.854, 8.411], [3.494, 0.429, 14.819], [0.517, 6.892, 7.776], [3.257, 1.633, 9.78], [5.99, 4.259, 15.911], [0.481, 6.482, 6.202], [0.49, 7.967, 5.417], [2.345, 2.781, 5.484], [3.814, 0.568, 5.624], [5.602, 9.376, 10.23], [1.122, 8.738, 9.846], [1.189, 3.987, 11.579], [2.765, 4.144, 6.339], [6.256, 7.944, 6.844], [7.809, 4.629, 10.649], [7.682, 7.599, 14.832], [8.501, 5.274, 8.081], [3.634, 1.656, 12.386], [6.557, 0.323, 5.507], [7.849, 10.387, 6.437], [6.652, 10.392, 10.894], [1.927, 7.592, 12.265], [1.267, 0.123, 5.312], [0.841, 2.649, 9.325], [5.297, 0.058, 7.795], [2.272, 2.344, 8.655], [1.971, 1.234, 7.525], [5.749, 4.013, 7.021], [7.004, 6.656, 6.226], [8.44, 8.003, 10.411], [9.308, 2.095, 22.003], [4.066, 0.306, 18.119], [9.373, 0.446, 17.849], [0.098, 5.377, 18.242], [0.769, 0.88, 16.124], [2.91, 3.843, 22.43], [1.468, 7.342, 20.908], [4.059, 5.592, 21.996], [2.702, 3.956, 16.304], [9.25, 7.56, 18.516], [6.602, 8.879, 16.836], [9.306, 5.594, 22.012], [5.308, 5.593, 20.411], [5.35, 0.342, 22.377], [0.48, 2.138, 17.932], [8.848, 2.215, 15.951], [8.158, 7.345, 22.438], [6.584, 7.294, 18.81], [8.162, 0.351, 22.438], [1.299, 0.34, 18.756], [8.159, 3.842, 22.433], [4.057, 9.089, 22.002], [-0.112, 9.218, 18.255], [0.058, 9.087, 20.426], [6.497, 5.588, 16.888], [9.289, 4.13, 15.46], [9.882, 1.282, 13.609], [0.101, 3.845, 22.376], [4.11, 7.268, 18.463], [9.419, 3.537, 18.272], [6.348, 3.76, 18.912], [2.586, 9.091, 20.614], [9.392, 8.73, 16.222], [3.98, 8.862, 16.466], [2.579, 7.457, 17.251], [7.837, 2.095, 20.614], [0.102, 0.344, 22.376], [6.723, 7.344, 20.904], [9.682, 3.956, 13.481], [2.91, 7.342, 22.428], [9.309, 9.093, 22.013], [5.259, 5.582, 18.455], [7.836, 9.096, 20.627], [2.582, 5.592, 20.613], [9.482, 0.383, 15.345], [0.065, 2.093, 20.42], [2.747, 2.152, 17.278], [6.453, 0.434, 18.806], [0.056, 5.597, 20.424], [2.589, 2.091, 20.619], [5.351, 3.849, 22.376], [4.638, 2.292, 18.406], [2.911, 0.34, 22.432], [5.304, 9.171, 18.268], [1.413, 9.003, 16.877], [4.449, 8.242, 13.134], [0.615, 3.624, 16.326], [6.724, 0.345, 20.91], [1.281, 7.263, 18.777], [7.835, 5.595, 20.623], [5.35, 7.339, 22.372], [7.859, 7.27, 17.142], [6.721, 3.845, 20.904], [2.64, 0.136, 16.624], [4.057, 2.092, 22.009], [4.492, 4.802, 15.62], [5.311, 2.099, 20.426], [3.872, 4.171, 18.137], [0.1, 7.344, 22.386], [5.311, 9.088, 20.419], [1.472, 3.842, 20.904], [1.473, 0.341, 20.905], [0.513, 9.353, 11.849], [1.338, 3.876, 18.811], [7.298, 0.271, 14.716], [9.234, 5.71, 16.748], [5.755, 8.959, 14.734], [9.564, 2.414, 11.262], [5.787, 2.778, 16.745], [5.369, 2.069, 14.153], [7.774, 2.09, 17.96], [0.246, 5.81, 12.377]]}, "run_times": ["melt and quench of 2 cells with the learned potential PET-MAD, 64 runs (154 atoms): 1,945 to 4,539 s each on 4 vCPUs (AMD EPYC, Intel Xeon).", "r²SCAN relaxation in VASP, 128 runs (154 atoms): 628 to 22,147 s each on 16 vCPUs (AMD EPYC, Intel Xeon).", "HSE06 single point in VASP, 4 runs (154 atoms): 990 to 1,889 s each on 16 vCPUs (AMD EPYC)."]}